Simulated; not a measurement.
{"formula": "Bi(HSeO3)(SeO3)", "space_group": "Cmc2_1", "property": "surface energy and band edges", "of": {"face": "(0 0 1)", "terminations": ["Se, with 2 O at 0.21 Å beneath it as cut", "O, with H at 0.18 Å beneath it as cut"]}, "method": {"name": "r²SCAN+rVV10 on a slab", "program": "dft"}, "notes": ["The cut breaks no bond between nearest neighbours.", "The slab's two sides differ, so its energy and stress are their means, and any pair of numbers is in the order of the terminations.", "The slab is bare and stoichiometric. A learned potential (PET-OMat) chose its cut.", "The values leave out spin–orbit coupling.", "The remaining notes are on the crystal's structure and ground state.", "Without spin–orbit coupling, a wide gap in r²SCAN+rVV10 of an oxide of Bi is typically within about 10% of the measured edge of absorption.", "With spin–orbit coupling a gap in r²SCAN+rVV10 is usually too narrow, so it needn't be nearer the real one than the gap without."], "caution": "Some of these results are doubtful; see the notes after them.", "structure": {"cell": {"a": 5.704, "b": 6.706, "c": 17.17}, "sites": [["Bi", "4a", 0, -0.0634, 0], ["H", "4a", 0, 0.2844, 0.2859], ["Se", "4a", 0, 0.3576, 0.1072], ["Se", "4a", 0, 0.5528, 0.3684], ["O", "4a", 0, 0.2602, 0.0119], ["O", "4a", 0, 0.4268, 0.2756], ["O", "8b", 0.2289, 0.4317, 0.4084], ["O", "8b", 0.2296, 0.4848, 0.5952]], "relaxed_in": "r²SCAN+rVV10", "starting_structure": "a calculated one from the Materials Cloud three-dimensional crystals database, as copied in the data set Massive Atomic Diversity", "slab": {"atoms": 40, "thickness_A": 34.3, "surface_cell": {"a": 4.4, "b": 4.4, "gamma": 99.2}}}, "values": {"mean_surface_energy_J_per_m2": null, "ionisation_energy_eV": null, "electron_affinity_eV": null}, "ground_state": {"method": "r²SCAN+rVV10", "program": "dft", "energy_above_hull_meV_per_atom": 49, "magnetic_order": "none"}, "notes_on_the_results": {"notes": ["As cut, the slab has an electric field inside, from a polar cut or from charge that passes between its sides, and it wasn't relaxed. Another termination of this face needn't have one. Such a field tilts a slab's levels, and makes its energy depend on its thickness. So its figures are unreliable, and none is given as a value.", "The remaining notes are on the crystal's structure and ground state.", "The crystal's relaxation moved far from the starting structure.", "Another structure of this formula, in space group Cc, lies 22 meV per atom below the crystal."], "on_the_method": {"known_error": "None applies, since it gives no value."}}, "run_times": {"this_property": ["The learned potential PET-OMat, first guess at the structure, which DFT may not use (20 atoms): 14 s on 4 vCPUs (AMD EPYC).", "The learned potential PET-OMat, screening and relaxations of candidate slabs, 3 runs (at most 128 atoms): from 2.2 min to 11 min (both of those: 1 face) on 16 vCPUs, summing to 23 min.", "r²SCAN+rVV10 single point, 7 runs (cell with vacuum): from 16 s (80 atoms, 3 k-points) to 2.3 min (120 atoms, 8 k-points) on 16 vCPUs (Intel Xeon), summing to 6.2 min.", "r²SCAN+rVV10 single point, 3 runs (20 atoms): from 23 s (50 k-points) to 33 s (64 k-points) on 4 vCPUs (Intel Xeon), summing to 83 s.", "r²SCAN+rVV10 relaxation in a fixed cell, 4 runs (3 k-points, cell with vacuum): from 93 s (80 atoms, 14 steps) to 4.8 min (120 atoms, 10 steps) on 16 vCPUs (Intel Xeon), summing to 11 min.", "r²SCAN+rVV10 single point with band energies, 2 runs (120 atoms, cell with vacuum): 4.5 min (8 k-points, bands at 18 k-points) and 4.5 min (6 k-points, bands at 14 k-points) on 16 vCPUs (Intel Xeon).", "r²SCAN+rVV10 single point with band energies (20 atoms, 30 k-points, bands at 1 k-point): 18 s on 4 vCPUs (Intel Xeon).", "HSE06 single point with band energies (20 atoms, 30 k-points, bands at 1 k-point): 25 s on 16 vCPUs (AMD EPYC).", "HSE06 single point, 2 runs (80 atoms, cell with vacuum): 95 s (2 k-points) and 3.5 min (3 k-points) on 16 vCPUs (Intel Xeon).", "Together these used 15 vCPU-hours.", "These runs were for 3 cuts of its faces together."]}}